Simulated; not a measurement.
{"property": "hyperfine couplings of a paramagnetic defect, as ESR and ENDOR would see them", "host": "diamond", "formula": "C", "defect": "Tc on a site of C", "symbol": "Tc_C", "charge": 1, "spin_S": "1", "method": "Every coupling is calculated by DFT, and not measured, in the plane-wave PAW program VASP 6.6.1 (a patched build), with the tensors as in Szász, Hornos, Marsman and Gali (Phys. Rev. B 88, 075202). Each is under its method's name: the screened hybrid HSE06; DD-PBE0, an unscreened hybrid with a share of 1/ε∞ = 0.173 of exact exchange (with ε∞ from r²SCAN in our DFT code); the meta-GGA r²SCAN; or the GGA PBEsol. With less exact exchange a trapped carrier tends to spread further. The cell has 216 sites, on r²SCAN's lattice from our DFT code, with the Γ point alone, a cutoff of 400 eV and the PAW files C and Tc_sv_GW. The starting structure and the spin came from an earlier search over sites, shapes and spins, in r²SCAN and HSE06 in our DFT code. HSE06 relaxed it at that spin, aiming at forces under 0.05 eV/Å. Each method was then made self-consistent at that one structure and spin, from HSE06's orbitals. The contact term includes VASP's perturbative term for the core's polarisation at C and Tc, which VASP finds with a GGA's potential in every method. No zero-field splitting is given, since this method can't give one for spins on heavier atoms or on separate anions. The calculation is scalar-relativistic, with no spin–orbit coupling, and so has no g shift and no orbital term. It has no vibrations either. Nuclear spins, moments and abundances are from EasySpin's table, after Stone (IAEA INDC(NDS)-0658 and 0650).", "lab_check": "For transition-metal guests' own nuclei, the method missed its check against 28 measured couplings: HSE06's median error in a coupling's size was 39%, with 8 within 30%. DD-PBE0's was 39%, r²SCAN's 51% and PBEsol's 48%. Even the 16 d³ and d⁵ ions of V to Fe, which have little orbital moment, were all too small in size in HSE06, by 30 to 57%. The 5 d⁷ and d⁸ ions of Co, Ni and Cu, whose orbital term is left out, were all too large, by 15 to 216%. For nuclei other than transition-metal guests' own, the method passed its check against 73 measured couplings of 45 centres: HSE06's median error in a coupling's size was 7%, with 65 within 30%. DD-PBE0's was 7%, r²SCAN's 10% and PBEsol's 19%. HSE06's median error in 16 measured quadrupole couplings' sizes was 8%, and 58 of 71 centres had the point group of their source's model. Signs weren't checked, and many of the measured values were read from abstracts or from others' tables. Another 8 measured centres have no finished calculation.", "known_error": "In tests in HSE06 on a few centres, the largest coupling of the atom with the most spin changed by up to 7% in a cell twice as large (5 centres, in SiC, AlN, Si₃N₄ and HfO₂), by up to 3% with a higher cutoff and finer grids (9 centres), and by under 1% when relaxed further (10). In the first two of those tests, weaker couplings changed by up to 11% and 6%. All of those were at the Γ point. For five more centres in smaller cells of InGaZnO₄, In₂O₃ and ZnO, three of them at a mean-value point, the higher cutoff and finer grids changed none by over 4%. In narrower gaps the spin reaches further, and the errors are larger: for Se⁺ in Si, in PBEsol, 512 sites on a mesh changed the nearest Si's coupling by about 20%, and a weaker one by over a factor of two. Each PAW file was tested on a few small radicals or free ions, against all-electron X2C in PySCF in the same functional, with the coupling's operator by our own code. Each isotope below has VASP's error in a for the worst test with s-like spin, and for the worst with pure p or d spin, whose a comes from polarisation alone, where there was such a test. Those errors are percentages of the all-electron HSE06 value, and a positive one lies on the side away from zero. With p or d spin, much of r²SCAN's and PBEsol's difference from HSE06 in a is this error in the core's treatment, so b and the atoms' spins compare the functionals more fairly. The field gradients weren't tested in that way. Quadrupole couplings of B, Zn, Ga, Ge and In may be somewhat off. Searching 47 defects again, with three times the random moves, found a state that was over 0.1 eV lower at 5 of their 154 stable charges (3%), all in oxides.", "definitions": "Couplings are for H = S·A·I, with the state's whole spin S, and include the sign of the isotope's magnetic moment. The isotropic part a is the contact term. The axial part b is half of the dipolar principal value of largest size, so an axial tensor has a + 2b along its axis and a − b across it. At g = 2, 28.0 MHz splits a line by 1 mT. Vzz is the electric field gradient's principal value of largest size, and η is |Vxx − Vyy|/|Vzz|. In the methods other than HSE06, b and Vzz are from the principal values whose axes lie nearest to HSE06's. An atom's spin is the net spin, in electrons, of all the space that is nearer to it than to any other atom, so a vacancy's is shared among its neighbours. The parts by angular momentum are those within its PAW sphere, which misses much of a diffuse orbital and can take in some of a neighbour's. Places are in Å from the defect's middle. They and the axes are in the Cartesian frame of the primitive cell below. A small v is a vacancy.", "notes": ["Spin lies in the d shell of Tc. Except in high-spin d⁵ and octahedral d³, the missing orbital term can change its couplings by up to a factor of three, or even their sign.", "A list of an atom's neighbours stops at twelve, so more can lie within its range of lengths."], "structure_in_HSE06": {"in_words": "One Tc lies on a 4-fold site of C, with 12 C at 1.84 to 2.58 Å.", "atoms_as_element_x_y_z_spin": ["Tc 0.00 0.00 0.00 1.58", "C -1.06 1.06 -1.07 0.02", "C 1.07 1.06 1.06 0.02", "C -1.06 -1.07 1.06 0.02", "C 1.06 -1.06 -1.06 0.02"]}, "spin_on_all_atoms_by_element": {"HSE06": {"C": 0.42, "Tc": 1.58}, "DD-PBE0": {"C": 0.45, "Tc": 1.55}, "r²SCAN": {"C": 0.47, "Tc": 1.53}, "PBEsol": {"C": 0.56, "Tc": 1.44}}, "isotopes": {"⁹⁹Tc": {"I": "9/2", "γ/2π_MHz/T": 9.629, "Q_barn": -0.129, "natural_abundance_percent": 0.0, "tests_on_radicals": {"with pure d spin": {"all_electron_a_in_HSE06_MHz": -621, "VASP's_error_percent": {"HSE06": 1, "r²SCAN": 2, "PBEsol": 0}}}}, "¹³C": {"I": "1/2", "γ/2π_MHz/T": 10.708, "natural_abundance_percent": 1.07, "tests_on_radicals": {"with s-like spin": {"all_electron_a_in_HSE06_MHz": 288, "VASP's_error_percent": {"HSE06": 1, "r²SCAN": 9, "PBEsol": 5}}, "with pure p spin": {"all_electron_a_in_HSE06_MHz": 83.2, "VASP's_error_percent": {"HSE06": 5, "r²SCAN": 40, "PBEsol": 19}}, "VASP's_error_in_b_in_HSE06_percent": 3}}}, "about_the_shells": "No symmetry was imposed on the runs. The approximate point group has those of the crystal's operations that keep the nearby atoms within 0.07 Å (0.2 Å in a flexible network, if its bonds match), and the main spins and their couplings within 15%, in HSE06 or on a mesh if one was run. Spins and tensors are averaged over it, since the supercell and its k-point often have less symmetry than the defect. Where they split like nuclei by more than that, the group found is too low. A shell is the nuclei of one element that lie about as far from the defect's middle and whose principal values match within about 5% of the largest, by symmetry or by chance. Its values are their mean, and its place, neighbours and axis are those of one of them. Only the defect's own atoms, those with the most spin and the most strongly coupled are given, and none that lies nearly as close to the defect's image in the next cell. The values are for one frozen structure, whose spin can be gathered on fewer atoms than ESR finds. A real centre that hops or tunnels between like distortions shows their average, and one on another of the host's sites may differ.", "approximate_point_group": "Td", "shells": [{"nucleus": "⁹⁹Tc", "count": 1, "role": "the defect's own and the one with the most spin in HSE06", "place_Å": "0.00 0.00 0.00", "neighbours": "12 C at 1.84 to 2.58 Å", "spin_on_each_atom": {"HSE06": 1.58, "DD-PBE0": 1.55, "r²SCAN": 1.528, "PBEsol": 1.442}, "spin_in_its_sphere_in_HSE06": {"s": 0.012, "p": -0.005, "d": 1.516, "f": -0.001}, "isotropic_a_MHz": {"HSE06": -193, "DD-PBE0": -189, "r²SCAN": -202, "PBEsol": -117}, "core's_part_of_a_in_HSE06_MHz": -69.3, "axial_b_MHz": {"HSE06": 0.0, "DD-PBE0": 0.0, "r²SCAN": 0.0, "PBEsol": 0.0}, "principal_values_in_HSE06_MHz": [-193, -193, -193], "quadrupole_coupling_eQVzz/h_MHz": {"HSE06": 0.0, "DD-PBE0": 0.0, "r²SCAN": 0.0, "PBEsol": 0.0}}, {"nucleus": "¹³C", "count": 12, "place_Å": "-1.82 0.01 -1.83", "from_the_nearest_atom_with_the_most_spin_Å": 2.58, "neighbours": "4 C at 1.51 to 1.56 Å", "spin_on_each_atom": {"HSE06": 0.025, "DD-PBE0": 0.025, "r²SCAN": 0.027, "PBEsol": 0.028}, "spin_in_its_sphere_in_HSE06": {"s": 0.005, "p": 0.015}, "isotropic_a_MHz": {"HSE06": 16.5, "DD-PBE0": 16.7, "r²SCAN": 18.5, "PBEsol": 17.4}, "core's_part_of_a_in_HSE06_MHz": -1.19, "axial_b_MHz": {"HSE06": 2.0, "DD-PBE0": 2.03, "r²SCAN": 2.13, "PBEsol": 2.11}, "principal_values_in_HSE06_MHz": [20.5, 14.5, 14.5], "axis_of_b_in_HSE06": "0.68 0.27 0.68"}, {"nucleus": "¹³C", "count": 4, "place_Å": "-1.06 1.06 -1.07", "from_the_nearest_atom_with_the_most_spin_Å": 1.84, "neighbours": "3 C at 1.51 Å and 1 Tc at 1.84 Å", "spin_on_each_atom": {"HSE06": 0.015, "DD-PBE0": 0.019, "r²SCAN": 0.019, "PBEsol": 0.031}, "spin_in_its_sphere_in_HSE06": {"s": -0.005, "p": -0.025}, "isotropic_a_MHz": {"HSE06": -14.3, "DD-PBE0": -13.3, "r²SCAN": -12.6, "PBEsol": -10.1}, "core's_part_of_a_in_HSE06_MHz": 2.56, "axial_b_MHz": {"HSE06": -0.18, "DD-PBE0": -0.09, "r²SCAN": 0.05, "PBEsol": 0.07}, "principal_values_in_HSE06_MHz": [-14.7, -14.1, -14.1], "axis_of_b_in_HSE06": "0.58 -0.58 0.58"}, {"nucleus": "¹³C", "count": 12, "place_Å": "-2.70 0.89 -2.71", "from_the_nearest_atom_with_the_most_spin_Å": 3.93, "neighbours": "4 C at 1.52 to 1.55 Å", "spin_on_each_atom": {"HSE06": 0.003, "DD-PBE0": 0.003, "r²SCAN": 0.004, "PBEsol": 0.004}, "spin_in_its_sphere_in_HSE06": {"p": 0.002}, "isotropic_a_MHz": {"HSE06": 1.1, "DD-PBE0": 1.2, "r²SCAN": 1.36, "PBEsol": 1.47}, "core's_part_of_a_in_HSE06_MHz": -0.13, "axial_b_MHz": {"HSE06": 0.45, "DD-PBE0": 0.47, "r²SCAN": 0.51, "PBEsol": 0.54}, "principal_values_in_HSE06_MHz": [2.0, 0.69, 0.6], "axis_of_b_in_HSE06": "0.68 -0.29 0.68"}, {"nucleus": "¹³C", "count": 12, "place_Å": "-2.68 0.88 0.89", "from_the_nearest_atom_with_the_most_spin_Å": 2.96, "neighbours": "4 C at 1.54 to 1.56 Å", "spin_on_each_atom": {"HSE06": 0.0, "DD-PBE0": 0.0, "r²SCAN": -0.001, "PBEsol": 0.001}, "spin_in_its_sphere_in_HSE06": {"p": -0.001}, "isotropic_a_MHz": {"HSE06": -0.86, "DD-PBE0": -0.8, "r²SCAN": -1.08, "PBEsol": -0.71}, "core's_part_of_a_in_HSE06_MHz": 0.13, "axial_b_MHz": {"HSE06": 0.7, "DD-PBE0": 0.69, "r²SCAN": 0.69, "PBEsol": 0.66}, "principal_values_in_HSE06_MHz": [-1.62, -1.52, 0.54], "axis_of_b_in_HSE06": "0.90 -0.30 -0.30"}, {"nucleus": "¹³C", "count": 6, "place_Å": "-3.57 0.00 0.00", "from_the_nearest_atom_with_the_most_spin_Å": 3.57, "neighbours": "4 C at 1.54 Å", "spin_on_each_atom": {"HSE06": 0.0, "DD-PBE0": 0.0, "r²SCAN": 0.0, "PBEsol": 0.0}, "isotropic_a_MHz": {"HSE06": 0.13, "DD-PBE0": 0.12, "r²SCAN": 0.15, "PBEsol": 0.06}, "core's_part_of_a_in_HSE06_MHz": -0.01, "axial_b_MHz": {"HSE06": 0.45, "DD-PBE0": 0.45, "r²SCAN": 0.45, "PBEsol": 0.43}, "principal_values_in_HSE06_MHz": [1.04, -0.33, -0.32], "axis_of_b_in_HSE06": "1.00 0.00 0.00"}, {"nucleus": "¹³C", "count": 12, "place_Å": "3.58 -3.58 0.00", "from_the_nearest_atom_with_the_most_spin_Å": 5.06, "neighbours": "4 C at 1.52 to 1.54 Å", "spin_on_each_atom": {"HSE06": 0.001, "DD-PBE0": 0.001, "r²SCAN": 0.002, "PBEsol": 0.002}, "isotropic_a_MHz": {"HSE06": 0.66, "DD-PBE0": 0.7, "r²SCAN": 0.82, "PBEsol": 0.87}, "core's_part_of_a_in_HSE06_MHz": -0.04, "axial_b_MHz": {"HSE06": 0.17, "DD-PBE0": 0.17, "r²SCAN": 0.19, "PBEsol": 0.21}, "principal_values_in_HSE06_MHz": [0.99, 0.54, 0.43], "axis_of_b_in_HSE06": "-0.70 0.70 -0.16"}, {"nucleus": "¹³C", "count": 12, "place_Å": "3.58 -1.79 -1.79", "from_the_nearest_atom_with_the_most_spin_Å": 4.39, "neighbours": "4 C at 1.53 to 1.55 Å", "spin_on_each_atom": {"HSE06": 0.0, "DD-PBE0": 0.0, "r²SCAN": 0.0, "PBEsol": 0.0}, "isotropic_a_MHz": {"HSE06": 0.24, "DD-PBE0": 0.25, "r²SCAN": 0.24, "PBEsol": 0.33}, "core's_part_of_a_in_HSE06_MHz": 0.01, "axial_b_MHz": {"HSE06": 0.22, "DD-PBE0": 0.22, "r²SCAN": 0.22, "PBEsol": 0.22}, "principal_values_in_HSE06_MHz": [0.68, 0.03, 0.0], "axis_of_b_in_HSE06": "0.86 -0.36 -0.36"}], "agreement_between_methods": {"about": "Each is against HSE06. The overlap is 1 − Σ|s − s′|/Σ(|s| + |s′|) over all atoms, and is 1 where their spins are the same. The counts and the mean are over the shells above that have a principal value of 5 MHz or more in HSE06, and the mean is of the changes' sizes, in the principal value whose axis lies nearest to that of HSE06's largest.", "DD-PBE0": {"overlap_of_the_atoms'_spins": 0.99, "shells_with_the_same_sign_of_a": "3 of 3", "same_strongest_shell": true, "mean_change_in_the_largest_principal_value_percent": 4}, "r²SCAN": {"overlap_of_the_atoms'_spins": 0.97, "shells_with_the_same_sign_of_a": "3 of 3", "same_strongest_shell": true, "mean_change_in_the_largest_principal_value_percent": 10}, "PBEsol": {"overlap_of_the_atoms'_spins": 0.93, "shells_with_the_same_sign_of_a": "3 of 3", "same_strongest_shell": true, "mean_change_in_the_largest_principal_value_percent": 26}}, "host_crystal": {"space_group": "Fd-3m", "primitive_cell_Å": ["0.0000 1.7799 -1.7799", "-1.7799 -1.7799 0.0000", "0.0000 1.7799 1.7799"], "supercell_matrix": [[-3, 0, 3], [-3, 0, -3], [-3, -6, -3]], "nearest_image_Å": 10.7}, "run_times": ["a rough start in PBEsol or PBEsol+U, an HSE06 relaxation, and the couplings in HSE06 and then in the three other methods, in VASP (216 atoms): 4,782 s on 16 vCPUs (AMD EPYC)."]}